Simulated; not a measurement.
{"formula": "KLaP2S6", "space_group": "P2_1/c", "property": "band gap under pressure", "method": {"name": "r²SCAN, from cells of slightly less and more volume with the shape and atoms relaxed, at 0 K", "program": "dft", "known_error": "In our tests of r²SCAN on nine mostly stiff crystals without moments, the gap's dE/d ln V was on average 1.0 eV from the measured one and its dE/dP 7 meV per GPa, though a soft crystal's error per GPa can be many times that."}, "notes": ["The remaining notes are on the crystal's structure and ground state.", "The gap in r²SCAN is typically 20 to 30% too narrow, by our tests."], "caution": "Some of these results are doubtful; see the notes after them.", "structure": {"cell": {"a": 12.103, "b": 7.608, "c": 11.451, "beta": 109.74}, "sites": [["K", "4e", 0.1293, 0.0949, 0.3736], ["La", "4e", 0.3505, 0.607, 0.5965], ["P", "4e", 0.2097, 0.6179, 0.2658], ["P", "4e", 0.3286, 0.1, 0.754], ["S", "4e", 0.1145, 0.5239, 0.3645], ["S", "4e", 0.1297, 0.7011, 0.0904], ["S", "4e", 0.2255, 0.2147, 0.1443], ["S", "4e", 0.323, 0.6932, 0.8604], ["S", "4e", 0.4099, 0.1833, 0.931], ["S", "4e", 0.4452, 0.5171, 0.1846]], "relaxed_in": "r²SCAN", "starting_structure": "a measured one from the Crystallography Open Database"}, "values": {"gap_slope_with_pressure_meV_per_GPa": 21.7, "gap_slope_with_log_volume_eV": -0.52, "least_direct_gap_slope_with_log_volume_eV": -0.66, "hydrostatic_bulk_modulus_GPa": 23.8}, "ground_state": {"method": "r²SCAN", "program": "dft", "energy_above_hull_meV_per_atom": 0, "band_gap_eV": 3.14, "magnetic_order": "none"}, "notes_on_the_results": {"notes": ["With 2% less and more volume (steps of 0.02 in ln V), and the shape and atoms relaxed, the pressure changes by +0.51 and −0.44 GPa, which is a bulk modulus of 23.8 GPa. Each 1% of volume changes a by 0.51%, b by 0.28% and c by 0.17%, and the angles too.", "The r²SCAN gap changes by +9 meV when squeezed and by −12 meV when stretched, so dE/d ln V is −0.52 eV and dE/dP is 21.7 meV per GPa.", "The least direct gap changes by +12 meV when squeezed and by −14 meV when stretched, so its dE/d ln V is −0.66 eV and its dE/dP is 27.6 meV per GPa.", "A slope of under 1 eV in the volume is within the method's error, so even its sign is unsure."]}, "run_times": {"this_property": ["r²SCAN relaxation in a fixed cell, 9 runs (40 atoms, 48 k-points): from 41 s (4 steps) to 79 s (6 steps) on 16 vCPUs (AMD EPYC), summing to 8.1 min.", "r²SCAN single point with band energies, 3 runs (40 atoms, 12 k-points, bands at 35 k-points): 24 to 32 s each on 16 vCPUs (AMD EPYC), summing to 86 s.", "Together these used 2.5 vCPU-hours."]}}